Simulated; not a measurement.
{"formula": "SrS", "space_group": "Fm-3m", "property": "relaxed structure and ground state", "method": {"name": "r²SCAN+D3", "program": "dft", "in_general": "The crystal is relaxed with density functional theory in a plane-wave PAW code, using r²SCAN+D3, with spin. That is r²SCAN, a meta-GGA functional, with the D3(BJ) correction for dispersion forces. DFT starts from a learned potential's guess (PET-MAD or PET-OMat) where that lies near the starting structure, and from the starting structure too where the guess goes far. A few collinear magnetic orders are tried wherever a moment survives, and the relaxation keeps the starting symmetry unless such an order lowers it. All this is at 0 K, for perfectly ordered crystals, without zero-point energy, spin–orbit coupling or a Hubbard U. D3 adds an attraction between pairs of atoms, whose strength goes by their elements and their numbers of neighbours. It is used with Becke–Johnson damping and without its three-body term. D4 has one, but its pair terms differ too, since they depend on charges and have other fitted numbers. In the binding between layers, chains or molecules, that difference outweighed the triples in about half of 38 crystals that we compared. For some elements the pairs' strength can change abruptly with the number of neighbours, which put steps of up to 75 meV per atom in the energies of their measured crystals as we scaled the cells. Such steps turned up with Cr, Mn, Fe, Co, Ni, Ge, Mo, Tc, Ru, Pd, In, Sn, W, Re, Tl and Pb, though seldom with some of them."}, "structure": {"cell": {"a": 6.01}, "sites": [["Sr", "4a", 0, 0, 0], ["S", "4b", 0.5, 0.5, 0.5]], "relaxed_in": "r²SCAN+D3", "starting_structure": "a measured one from the Crystallography Open Database", "before_relaxation": {"space_group": "Fm-3m", "cell": {"a": 6.019}, "sites": [["Sr", "4a", 0, 0, 0], ["S", "4b", 0.5, 0.5, 0.5]]}}, "values": {"volume_Å3_per_atom": 27.14, "density_g_per_cm3": 3.66, "formation_energy_eV_per_atom": -2.51, "band_gap_eV": 2.89, "least_direct_gap_eV": 3.36, "magnetic_order": "none"}, "measured": ["Measured at an unlisted temperature: a = 6.019 Å (Rutt et al., Chemical Communications, 2006; COD 7101265). The relaxed volume is 0.5% smaller."], "notes_on_the_results": {"notes": ["Relaxed SrS: space group Fm-3m, 2 atoms in the primitive cell, 27.14 Å³ per atom, 3.66 g/cm³", "Neighbours: Sr has 6 S at 3.01 Å [SrS₆ octahedron]. S has 6 Sr at 3.01 Å.", "Formation energy: −2.510 eV per atom, from fcc Sr (space group Fm-3m, ferromagnetic in r²SCAN+D3, unlike the real metal; the moments lower it by about 8 meV per atom) and orthorhombic S₈ (space group Fddd).", "Magnetism: no moments survive from a start with parallel spins.", "Band gap (r²SCAN+D3): 2.89 eV, indirect, from Γ to X. The least direct gap is 3.36 eV, at X."]}, "run_times": {"this_calculation": ["r²SCAN+D3 single point, 2 runs (2 atoms): 1 s (9×9×9 k-mesh) and 3 s (6×6×6 k-mesh, spin-polarised) on 4 vCPUs (Intel Xeon).", "r²SCAN+D3 relaxation (2 atoms, 6×6×6 k-mesh, 4 steps): 2 s on 4 vCPUs (Intel Xeon).", "r²SCAN+D3 single point with band energies, 2 runs (2 atoms, 6×6×6 k-mesh): 1 s (bands at 46 k-points) and 1 s (bands at 6 k-points) on 4 vCPUs (Intel Xeon).", "s-dftd3, D3 dispersion energies at several volumes (2 atoms): 1 s on 4 vCPUs (AMD EPYC).", "Together these used 36 vCPU-seconds."]}}